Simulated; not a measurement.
{"formula": "SrSc2S4", "space_group": "Pnma", "property": "phonon spectrum", "method": {"name": "harmonic phonons by finite displacements in r²SCAN", "program": "The DFT code for the forces and phonopy 4.13 for the interpolation, with our own scripts for the force constants and sums", "known_error": "In our tests of r²SCAN on insulators without moments, the highest optical frequency at Γ, without any longitudinal shift, was typically 1.3% from the measured one (91 crystals) and the entropy at 298 K 1.2% (62), with nine in ten within about 6 and 4%, but one soft polar mode was 30% too low."}, "notes": ["The force constants are from frozen waves at 9 distinct wavevectors, on a superlattice that is at least 15 Å across.", "The LO–TO splitting is from Born charges and ε∞ found by perturbation theory with r²SCAN.", "The optical frequencies at Γ are without the shift of the longitudinal modes.", "The sums over the modes are given whether or not the crystal survives to each temperature, and leave out anharmonicity and thermal expansion.", "An instability between the calculated wavevectors could be missed, as could a weak one to a uniform strain.", "The Debye temperature is that of a Debye spectrum with the same mean frequency, and can lie far from the usual one, which rests on the sound waves.", "The dispersion's lines are in the reciprocal axes of the conventional cell, and run from Γ up to the wave that doubles the primitive cell. A point with * is interpolated, which is least sure for the lowest branches, and can make a real mode imaginary. At ζ = 0 the longitudinal modes have their shift for that direction.", "Wavevectors q are in the reciprocal axes of the conventional cell.", "The remaining notes are on the crystal's structure and ground state.", "The gap in r²SCAN is typically 20 to 30% too narrow, by our tests."], "values": {"has_imaginary_modes": false, "highest_frequency_cm-1": 397, "optical_frequencies_at_gamma_cm-1": [70, 72, 75, 77, 81, 84, 88, 90, 93, 97, 101, 104, 108, 111, 111, 114, 114, 115, 123, 126, 130, 134, 143, 152, 153, 155, 164, 169, 178, 178, 180, 180, 188, 188, 191, 208, 211, 212, 213, 213, 214, 218, 219, 222, 224, 227, 228, 229, 232, 232, 236, 240, 240, 241, 242, 245, 246, 248, 248, 249, 257, 262, 266, 269, 272, 278, 284, 293, 297, 301, 317, 321, 329, 330, 335, 342, 345, 358, 366, 372, 374], "highest_longitudinal_frequency_at_gamma_cm-1": 397, "frequencies_at_zone_boundary_cm-1": {"q = (0, 0, 1/2)": [39, 39, 45, 45, 75, 75, 82, 82, 88, 88, 90, 90, 93, 93, 107, 107, 108, 108, 115, 115, 122, 122, 126, 126, 137, 137, 142, 142, 156, 156, 170, 170, 184, 184, 190, 190, 200, 200, 211, 211, 214, 214, 218, 218, 221, 221, 223, 223, 226, 226, 232, 232, 234, 234, 236, 236, 243, 243, 244, 244, 245, 245, 253, 253, 262, 262, 273, 273, 293, 293, 295, 295, 318, 318, 331, 331, 347, 347, 352, 352, 355, 355, 390, 390], "q = (1/2, 0, 0)": [45, 45, 47, 47, 77, 77, 81, 81, 84, 84, 87, 87, 95, 95, 104, 104, 107, 107, 119, 119, 122, 122, 125, 125, 142, 142, 156, 156, 165, 165, 170, 170, 172, 172, 186, 186, 188, 188, 202, 202, 212, 212, 213, 213, 220, 220, 224, 224, 227, 227, 231, 231, 238, 238, 238, 238, 242, 242, 246, 246, 250, 250, 260, 260, 264, 264, 277, 277, 296, 296, 306, 306, 310, 310, 318, 318, 336, 336, 357, 357, 366, 366, 375, 375], "q = (1/2, 0, 1/2)": [58, 58, 61, 61, 62, 62, 66, 66, 95, 95, 100, 100, 103, 103, 104, 104, 106, 106, 118, 118, 121, 121, 123, 123, 126, 126, 138, 138, 166, 166, 167, 167, 175, 175, 179, 179, 205, 205, 212, 212, 213, 213, 213, 213, 222, 222, 225, 225, 225, 225, 228, 228, 233, 233, 236, 236, 243, 243, 245, 245, 250, 250, 255, 255, 273, 273, 280, 280, 293, 293, 303, 303, 312, 312, 315, 315, 344, 344, 352, 352, 371, 371, 377, 377], "q = (0, 1/2, 0)": [94, 94, 98, 98, 102, 102, 103, 103, 127, 127, 130, 130, 139, 139, 141, 141, 142, 142, 146, 146, 154, 154, 160, 160, 163, 163, 164, 164, 171, 171, 176, 176, 182, 182, 186, 186, 205, 205, 213, 213, 225, 225, 227, 227, 232, 232, 233, 233, 240, 240, 246, 246, 249, 249, 253, 253, 254, 254, 260, 260, 263, 263, 268, 268, 274, 274, 276, 276, 290, 290, 295, 295, 301, 301, 303, 303, 308, 308, 312, 312, 325, 325, 327, 327], "q = (0, 1/2, 1/2)": [94, 94, 98, 98, 102, 102, 103, 103, 130, 130, 131, 131, 137, 137, 138, 138, 145, 145, 147, 147, 150, 150, 155, 155, 159, 159, 170, 170, 174, 174, 176, 176, 182, 182, 184, 184, 207, 207, 210, 210, 224, 224, 227, 227, 234, 234, 237, 237, 243, 243, 244, 244, 249, 249, 252, 252, 253, 253, 260, 260, 268, 268, 271, 271, 273, 273, 274, 274, 288, 288, 293, 293, 300, 300, 300, 300, 308, 308, 315, 315, 326, 326, 328, 328], "q = (1/2, 1/2, 0)": [96, 96, 96, 96, 102, 102, 102, 102, 127, 127, 127, 127, 142, 142, 142, 142, 149, 149, 149, 149, 151, 151, 151, 151, 163, 163, 163, 163, 173, 173, 173, 173, 186, 186, 186, 186, 214, 214, 214, 214, 224, 224, 224, 224, 234, 234, 234, 234, 240, 240, 240, 240, 250, 250, 250, 250, 257, 257, 257, 257, 265, 265, 265, 265, 270, 270, 270, 270, 292, 292, 292, 292, 301, 301, 301, 301, 313, 313, 313, 313, 328, 328, 328, 328], "q = (1/2, 1/2, 1/2)": [96, 96, 96, 96, 103, 103, 103, 103, 131, 131, 131, 131, 139, 139, 139, 139, 146, 146, 146, 146, 150, 150, 150, 150, 167, 167, 167, 167, 174, 174, 174, 174, 184, 184, 184, 184, 214, 214, 214, 214, 226, 226, 226, 226, 231, 231, 231, 231, 242, 242, 242, 242, 254, 254, 254, 254, 256, 256, 256, 256, 265, 265, 265, 265, 273, 273, 273, 273, 288, 288, 288, 288, 298, 298, 298, 298, 316, 316, 316, 316, 328, 328, 328, 328]}, "dispersion_cm-1": {"(ζ, 0, 0)": {"ζ = 0": [0, 0, 0, 70, 72, 75, 77, 81, 84, 89, 90, 93, 97, 101, 104, 108, 111, 111, 114, 114, 115, 123, 126, 130, 139, 143, 153, 155, 158, 164, 169, 178, 180, 180, 186, 188, 190, 191, 208, 211, 212, 213, 214, 215, 218, 219, 222, 224, 227, 228, 229, 232, 232, 236, 239, 240, 241, 242, 245, 246, 248, 248, 257, 257, 262, 266, 272, 273, 278, 293, 297, 301, 317, 321, 329, 329, 335, 342, 345, 358, 366, 367, 372, 378], "ζ = 1/4*": [23, 24, 43, 62, 67, 76, 76, 81, 82, 82, 96, 97, 98, 99, 100, 101, 111, 113, 115, 117, 117, 123, 125, 129, 141, 143, 144, 156, 162, 170, 170, 173, 176, 182, 184, 185, 190, 194, 195, 211, 211, 212, 213, 214, 219, 222, 223, 224, 226, 228, 229, 232, 234, 237, 239, 239, 241, 242, 245, 246, 248, 250, 259, 260, 262, 265, 274, 276, 286, 295, 299, 301, 314, 320, 322, 325, 336, 337, 351, 361, 366, 366, 373, 376], "ζ = 1/2": [45, 45, 47, 47, 77, 77, 81, 81, 84, 84, 87, 87, 95, 95, 104, 104, 107, 107, 119, 119, 122, 122, 125, 125, 142, 142, 156, 156, 165, 165, 170, 170, 172, 172, 186, 186, 188, 188, 202, 202, 212, 212, 213, 213, 220, 220, 224, 224, 227, 227, 231, 231, 238, 238, 238, 238, 242, 242, 246, 246, 250, 250, 260, 260, 264, 264, 277, 277, 296, 296, 306, 306, 310, 310, 318, 318, 336, 336, 357, 357, 366, 366, 375, 375]}, "(0, ζ, 0)": {"ζ = 0": [0, 0, 0, 70, 72, 75, 77, 81, 84, 88, 90, 93, 97, 102, 104, 108, 111, 111, 114, 114, 115, 123, 126, 130, 134, 143, 152, 153, 155, 164, 169, 178, 179, 180, 180, 188, 188, 191, 208, 212, 213, 213, 213, 214, 218, 222, 222, 224, 227, 228, 232, 232, 236, 239, 240, 240, 241, 245, 246, 248, 248, 249, 257, 262, 266, 269, 273, 278, 284, 293, 297, 301, 317, 321, 329, 330, 335, 342, 345, 358, 366, 372, 374, 377], "ζ = 1/4*": [72, 78, 87, 89, 91, 91, 96, 98, 99, 107, 116, 117, 118, 119, 122, 122, 127, 128, 131, 139, 142, 144, 147, 152, 158, 167, 169, 172, 173, 175, 176, 176, 178, 179, 180, 186, 194, 197, 204, 205, 208, 214, 218, 225, 230, 231, 231, 236, 237, 240, 244, 244, 247, 248, 250, 250, 251, 253, 255, 255, 257, 262, 266, 267, 268, 269, 271, 273, 280, 284, 288, 296, 300, 311, 312, 312, 320, 330, 332, 333, 335, 345, 347, 363], "ζ = 1/2": [94, 94, 98, 98, 102, 102, 103, 103, 127, 127, 130, 130, 139, 139, 141, 141, 142, 142, 146, 146, 154, 154, 160, 160, 163, 163, 164, 164, 171, 171, 176, 176, 182, 182, 186, 186, 205, 205, 213, 213, 225, 225, 227, 227, 232, 232, 233, 233, 240, 240, 246, 246, 249, 249, 253, 253, 254, 254, 260, 260, 263, 263, 268, 268, 274, 274, 276, 276, 290, 290, 295, 295, 301, 301, 303, 303, 308, 308, 312, 312, 325, 325, 327, 327]}, "(0, 0, ζ)": {"ζ = 0": [0, 0, 0, 70, 72, 75, 77, 81, 84, 88, 90, 93, 97, 101, 104, 108, 111, 111, 114, 114, 115, 123, 126, 130, 134, 149, 152, 154, 155, 166, 169, 178, 179, 180, 182, 188, 188, 191, 208, 211, 212, 213, 213, 214, 219, 222, 224, 227, 228, 229, 229, 232, 232, 236, 239, 240, 241, 242, 245, 246, 248, 248, 249, 259, 262, 266, 269, 276, 284, 293, 297, 301, 317, 321, 329, 330, 335, 342, 345, 356, 358, 372, 374, 397], "ζ = 1/4*": [20, 23, 39, 57, 64, 76, 83, 83, 86, 90, 90, 91, 98, 101, 104, 106, 108, 111, 112, 117, 117, 122, 124, 129, 134, 144, 144, 153, 155, 159, 166, 176, 182, 182, 187, 188, 195, 196, 211, 211, 212, 213, 214, 214, 220, 222, 223, 226, 227, 228, 231, 232, 233, 236, 238, 238, 242, 243, 245, 245, 246, 247, 250, 257, 262, 263, 270, 275, 289, 292, 296, 299, 316, 322, 326, 333, 340, 345, 346, 355, 357, 363, 382, 395], "ζ = 1/2": [39, 39, 45, 45, 75, 75, 82, 82, 88, 88, 90, 90, 93, 93, 107, 107, 108, 108, 115, 115, 122, 122, 126, 126, 137, 137, 142, 142, 156, 156, 170, 170, 184, 184, 190, 190, 200, 200, 211, 211, 214, 214, 218, 218, 221, 221, 223, 223, 226, 226, 232, 232, 234, 234, 236, 236, 243, 243, 244, 244, 245, 245, 253, 253, 262, 262, 273, 273, 293, 293, 295, 295, 318, 318, 331, 331, 347, 347, 352, 352, 355, 355, 390, 390]}}, "density_of_states": {"bin_width_cm-1": 20, "percent_of_modes": [0, 0, 1, 2, 7, 6, 8, 6, 9, 5, 6, 9, 13, 8, 5, 6, 4, 3, 1, 0]}, "mean_frequency_cm-1": 209, "mean_frequency_by_element_cm-1": {"Sr": 116, "Sc": 207, "S": 232}, "debye_temperature_of_the_mean_frequency_K": 400, "widest_gap_cm-1": 0, "zero_point_energy_meV_per_atom": 38.8, "vibrational_free_energy_meV_per_atom": {"50 K": 39, "100 K": 36, "200 K": 22, "298 K": -2, "600 K": -119, "1000 K": -332}, "vibrational_entropy_J_per_K_mol_atoms": {"50 K": 1.8, "100 K": 7.6, "200 K": 19.4, "298 K": 28.0, "600 K": 44.6, "1000 K": 57.2}, "isochoric_heat_capacity_J_per_K_mol_atoms": {"50 K": 4.5, "100 K": 12.8, "200 K": 20.4, "298 K": 22.7, "600 K": 24.4, "1000 K": 24.7}, "isochoric_specific_heat_at_298_K_J_per_g_K": 0.52, "mean_on_site_force_constant_N_per_m": {"Sr": 79, "Sc": 130, "S": 111}, "rms_displacement_along_one_axis_at_298_K_Å": {"Sr": 0.092, "Sc": 0.084, "S": 0.085}, "rms_displacement_along_one_axis_at_0_K_Å": {"Sr": 0.043, "Sc": 0.047, "S": 0.051}, "rms_displacement_by_axis_at_298_K_Å": {"Sr": {"a": 0.096, "b": 0.083, "c": 0.095}, "Sc": {"a": 0.087, "b": 0.083, "c": 0.083}, "S": {"a": 0.086, "b": 0.082, "c": 0.086}}}, "structure": {"cell": {"a": 11.692, "b": 3.793, "c": 13.707}, "sites": [["Sr", "4c", 0.2392, 0.25, 0.1661], ["Sc", "4c", 0.0598, 0.25, 0.3903], ["Sc", "4c", 0.0811, 0.25, 0.9014], ["S", "4c", 0.0863, 0.25, 0.5747], ["S", "4c", 0.2964, 0.25, 0.8398], ["S", "4c", 0.3777, 0.25, 0.5269], ["S", "4c", 0.4721, 0.25, 0.2844]], "relaxed_in": "r²SCAN", "starting_structure": "a measured one from the Crystallography Open Database"}, "ground_state": {"method": "r²SCAN", "program": "dft", "energy_above_hull_meV_per_atom": 0, "magnetic_order": "none"}, "notes_on_the_results": {"notes": ["The zone's boundary is listed only where a wave doubles the cell. The softest mode there has 40% of its kinetic energy on S, 31% on Sr and 29% on Sc, and moves the atoms mostly along a.", "The spectrum has no gap wider than 6 cm⁻¹."]}, "run_times": {"this_property": ["r²SCAN single point (28 atoms, 48 k-points): 50 s on 4 vCPUs (AMD EPYC).", "r²SCAN single point, 114 runs: from 27 s (28 atoms, 48 k-points) to 2.0 min (56 atoms, 24 k-points) on 16 vCPUs, summing to 1.7 h.", "r²SCAN single point, 42 runs (112 atoms, 12 k-points): 63 s to 3.8 min each on 16 vCPUs, summing to 74 min.", "r²SCAN DFPT permittivity and Born charges with their ground state (28 atoms, 24 k-points, further k-points of its own for the field's response): 60 s on 16 vCPUs (AMD EPYC).", "phonopy, phonon spectrum and thermal properties from given force constants (28 atoms): 5 s on 4 vCPUs (AMD EPYC).", "phonopy, phonon density of states from given force constants (28 atoms): 2 s on 4 vCPUs (AMD EPYC).", "phonopy, phonon dispersion from given force constants (28 atoms): 2 s on 4 vCPUs (AMD EPYC).", "Together these used 47 vCPU-hours."]}}